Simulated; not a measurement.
{"formula": "La3Co2In3", "space_group": "P-62m", "property": "plasma frequency and Fermi velocity", "method": {"name": "r²SCAN", "program": "The DFT code and BoltzTraP2 26.3.1", "known_error": "In our tests on 28 metals, its plasma frequencies missed the measured ones by 13% in the median and were mostly too high, most of all in the magnets Fe and FeSn, at 1.7 and 2.6 times the measured."}, "notes": ["BoltzTraP2 interpolated the bands from 736 irreducible k-points. The sums over the Fermi surface are at 300 K, without spin–orbit coupling. The plasma frequency is Drude's, unscreened. All electrons are taken to have one mean free path λ, which isn't calculated. Correlations that make electrons heavier are left out.", "These are the figures of the magnetic order that is given, and can change much with that order.", "The remaining notes are on the crystal's structure and ground state.", "r²SCAN puts the magnetic metals Cr, Fe and Co too low in energy beside many of their compounds, so one that has been made can seem unstable, most of all where that element is among its competing phases.", "r²SCAN can give a metal moments that are too large, or that the real one lacks, and can choose the wrong order."], "caution": "The crystal's structure or ground state is in some doubt; see the notes after the results.", "values": {"plasma_frequency_eV": 2.07, "rms_fermi_velocity_1e5_m_per_s": 2.99, "resistivity_times_mean_free_path_1e-16_ohm_m2": 36.9, "lowest_plasma_frequency_eV": 1.39, "highest_plasma_frequency_eV": 2.99, "resistivity_times_mean_free_path_along_best_axis_1e-16_ohm_m2": 18.0, "resistivity_times_mean_free_path_along_worst_axis_1e-16_ohm_m2": 77.3}, "structure": {"cell": {"a": 7.734, "c": 3.985}, "sites": [["La", "3f", 0.4144, 0, 0], ["Co", "2d", "1/3", "2/3", 0.5], ["In", "3g", 0.7636, 0, 0.5]], "relaxed_in": "r²SCAN", "starting_structure": "a guess, made by putting other elements into a known structure and scaling its cell"}, "ground_state": {"method": "r²SCAN", "program": "dft", "energy_above_hull_meV_per_atom": 206, "magnetic_order": "antiferromagnetic"}, "notes_on_the_results": {"notes": ["The plasma frequency is 1.39 eV in the ab plane and 2.99 along c, with a root mean square of 2.07. On their own k-mesh, these sums have 0.47 states per eV and atom at the Fermi level.", "The resistivity times λ is 77.3 × 10⁻¹⁶ Ω m² in the ab plane and 18.0 along c, with a harmonic mean of 36.9.", "The remaining notes are on the crystal's structure and ground state.", "Another structure of this formula, one from OQMD in space group C2/m, lies 116 meV per atom below the crystal.", "A distortion to a lower symmetry strains the crystal by up to 0.7% and shifts atoms by up to 0.07 Å, which is averaged out in the structure that is given."]}, "run_times": {"this_property": ["r²SCAN single point with band energies, 5 runs (8 atoms, 480 k-points, spin-polarised): from 44 s (bands at 110 k-points) to 3.0 min (bands at 736 k-points) on 16 vCPUs, summing to 9.7 min.", "BoltzTraP2, band interpolation and Boltzmann transport, 3 runs (8 atoms, 14 bands): from 4 s (110 irreducible k-points) to 5 s (736 irreducible k-points) on 4 vCPUs (Intel Xeon), summing to 13 s.", "Together these used 2.6 vCPU-hours."]}}